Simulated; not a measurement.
{"formula": "AcUZrS6", "space_group": "P-31c", "property": "magnetic ground state among collinear orders", "method": {"name": "r²SCAN+rVV10", "program": "dft", "known_error": "On compounds of Ce, Yb and the actinides in our tests, it told rightly whether a magnet has a net moment or is an antiferromagnet in 29 of 41, and gave moments to 30 of 43 that have no magnetic order."}, "notes": ["The moments are spins alone, and a site's is that within a sphere whose radius is about 0.4 of its atom's shortest bond.", "The values with spin–orbit coupling rest on a further run, with no atom moved and the spins started along c. All the others leave it out. A small change in an actinide's spin doesn't show that the coupling matters little.", "A partly filled 5f shell has several states in r²SCAN, and a calculation can end in one that is up to 0.1 eV per atom above the lowest, with another gap and another ranking of the magnetic orders.", "The moments on uranium are the spins alone, without the orbital moment, which opposes the spin and is usually as large or larger. The real moments on uranium, and their order, may be quite different, or they may vanish.", "r²SCAN puts the filled 5f levels of uranium too high and the empty ones too low, so the real gap may be much wider than r²SCAN's.", "With spin–orbit coupling a gap in r²SCAN+rVV10 is usually too narrow, so it needn't be nearer the real one than the gap without.", "The nearest spins form triangles, whose three spins can't all be opposed. So a non-collinear order, which this search leaves out, may be lower."], "caution": "Some of these results are doubtful; see the notes after them.", "values": {"magnetic_order": "antiferromagnetic", "kind_of_order_is_decided_in_this_method": true, "net_moment_μB_per_formula_unit": 0.0, "site_moments_μB": {"U": [1.18, -1.18], "S": [0.04, -0.04]}, "with_spin_orbit": {"sizes_of_spin_moments_μB": {"U": 1.07}}, "without_it_on_the_same_k_points": {"sizes_of_spin_moments_μB": {"U": 1.18}}, "list_of_orders": [{"order": "the ground state's order (spins opposed in 2/3 of the U–U pairs at 6.70 Å and 1/3 at 7.37 Å)", "energy_meV_per_magnetic_atom": -0.6}, {"order": "spins opposed in 2/3 of the U–U pairs at 6.70 Å and half at 7.37 Å", "energy_meV_per_magnetic_atom": -0.5}, {"order": "spins opposed in 2/3 of the U–U pairs at 6.70 Å and 2/3 at 7.37 Å", "energy_meV_per_magnetic_atom": -0.4}, {"order": "spins opposed in none of the U–U pairs at 6.70 Å and all at 7.37 Å", "energy_meV_per_magnetic_atom": -0.1}, {"order": "parallel spins", "energy_meV_per_magnetic_atom": 0}]}, "structure": {"cell": {"a": 6.697, "c": 12.55}, "sites": [["Ac", "2b", 0, 0, 0], ["U", "2c", "1/3", "2/3", 0.25], ["Zr", "2d", "2/3", "1/3", 0.25], ["S", "12i", 0.0055, 0.3749, 0.6318]], "relaxed_in": "r²SCAN+rVV10", "starting_structure": "a calculated one from the Alexandria database"}, "ground_state": {"method": "r²SCAN+rVV10", "program": "dft", "energy_above_hull_meV_per_atom": 92}, "notes_on_the_results": {"notes": ["By their coarse meshes of k-points, the list's energies can be several meV off.", "The lowest orders that were compared lie within 1 meV per magnetic atom of each other, so in this method the crystal would order only below about 10 K, if at all, unless other pairs of spins couple more strongly.", "Spins are opposed in 2/3 of the U–U pairs at 6.70 Å and in 1/3 at 7.37 Å. The spins form (100) layers 1.9 to 3.9 Å apart, two up and two down. With its spins parallel, the net moment is 1.00 μB per formula unit, which counts the spin outside the spheres too.", "This is the lowest state found from seven collinear starts. The list's distances and energies, per U, are from rougher runs with fewer k-points, on the structure relaxed from parallel spins. With the full k-points, and relaxed only where that promised a gain, this state lies 0.6 meV per U below parallel spins. Relaxing this order promised next to no gain, so its structure is the one to which the parallel start relaxed. The list leaves out further states, from 0.0 up.", "The ground state's band edges weren't searched for again with spin–orbit coupling, so its gap with that may be too wide."]}}